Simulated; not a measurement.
{"formula": "Mg6PdO8", "space_group": "Fm-3m", "property": "dielectric response", "method": {"name": "r²SCAN perturbation theory, at 0 K", "program": "dft", "known_error": "In our tests against measurements, in r²SCAN, electronic permittivities under 5, in transition metals' compounds, were typically 10% off (4 crystals), and static ones under 20 were 4% off (85, mostly measured at room temperature)."}, "notes": ["The indices and the reflectance, at normal incidence, hold well below the gap and above the vibrations, and the polarisability is by Clausius and Mossotti's relation.", "Tensors have x along a and y in the plane of a and b, and a Born tensor is that of the atom at its site's listed position, with a row for each direction of the field. An element's sites are numbered in the structure's order.", "The listed frequencies are harmonic, at Γ and transverse, with each degenerate set given once. Stability away from Γ wasn't calculated.", "The remaining notes are on the crystal's structure and ground state.", "In our tests on compounds of Rh, Ir, Pd, Pt or Au with oxygen or a halogen, the gap in r²SCAN was typically 30 to 50% narrower than HSE06's, which may itself be too wide."], "values": {"static_permittivity": 8.77, "electronic_permittivity": 3.61, "ionic_permittivity": 5.17, "refractive_index": 1.9, "principal_refractive_indices": [1.899, 1.899, 1.899], "birefringence": 0.0, "reflectance_below_the_gap": 0.096, "electronic_polarisability_Å3_per_formula_unit": 16.6, "static_permittivity_tensor": [[8.77, 0, 0], [0, 8.77, 0], [0, 0, 8.77]], "electronic_permittivity_tensor": [[3.61, 0, 0], [0, 3.61, 0], [0, 0, 3.61]], "born_charges_e": [{"site": "Mg", "mean": 1.98, "tensor": [[2.03, 0, 0], [0, 1.95, 0.92], [0, 0.92, 1.95]]}, {"site": "Pd", "mean": 1.9}, {"site": "O1", "mean": -1.92}, {"site": "O2", "mean": -1.66, "tensor": [[-2.13, 0, 0], [0, -1.42, 0], [0, 0, -1.42]]}], "infrared_active_frequencies_cm-1": [230, 376, 408, 426, 529, 598], "permittivity_that_each_adds": [0.86, 0.2, 0.58, 3.12, 0.01, 0.39], "other_optical_frequencies_cm-1": [217, 277, 294, 347, 358, 469, 543, 551, 555, 594], "highest_polar_longitudinal_frequency_cm-1": 690}, "structure": {"cell": {"a": 8.429}, "sites": [["Mg", "24d", 0, 0.25, 0.25], ["Pd", "4a", 0, 0, 0], ["O", "8c", 0.25, 0.25, 0.25], ["O", "24e", 0.2377, 0, 0]], "relaxed_in": "r²SCAN", "starting_structure": "a guess, made by putting other elements into another crystal's structure, and relaxing or resizing it with learned potentials"}, "ground_state": {"method": "r²SCAN", "program": "dft", "energy_above_hull_meV_per_atom": 0, "magnetic_order": "none"}, "notes_on_the_results": {"notes": ["Of the 5.17 that the ions add to the mean permittivity, 3.12 comes from the vibration at 426 cm⁻¹ (kinetic energy 67% Mg and 33% O), 0.86 from that at 230 cm⁻¹ (45% Pd, 38% Mg and 17% O) and 0.58 from that at 408 cm⁻¹ (55% Mg and 44% O). The polar vibrations' mean frequency, weighted by what each adds and taken over inverse squares, is 361 cm⁻¹.", "The lowest optical vibration's kinetic energy is 96% Mg, and the highest one's 66% O, 23% Pd and 11% Mg.", "The structure's symmetry forbids piezoelectricity."]}, "run_times": {"this_property": ["r²SCAN DFPT Γ-point phonons, permittivity and Born charges with their ground state (15 atoms, 5×5×5 k-mesh, further k-points of its own for the field's response): 20 s on 16 vCPUs (AMD EPYC)."]}}